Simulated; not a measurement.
{"formula": "Li3CeBi2S6", "space_group": "C2/m", "property": "relaxed structure and formation energy", "method": {"name": "r²SCAN", "program": "dft", "known_error": "On compounds other than oxides and halides in our tests, it missed measured formation enthalpies by 0.06 eV per atom and volumes by 1.6% on average. Its competing phases and elements may have used any of our builds. Put on one zero, their energies agreed within 0.13 meV per atom in nine of ten, but about one magnetic run in fifty ended in another state."}, "notes": ["A learned potential took the relaxation's first steps, and DFT finished it. No distortion of lower symmetry was looked for, except any that an order of spins or orbitals brings, so the crystal may be unstable against one.", "The hull is built from a list of measured and predicted phases of these elements, in the same method. Most of those were relaxed by a learned potential and then loosely by DFT, which in a few left the potential's cell as it was.", "Without spin–orbit coupling, which lowers free atoms of Tl, Pb, Bi and Po, the cohesive energy is too high.", "A label such as Li1 counts that element's sites, in the structure's order.", "The formation energy is relative to bcc Li, fcc Ce, rhombohedral Bi and orthorhombic S₈.", "Our list of phases has no other structure of this formula, so none was compared.", "r²SCAN leaves the 4f electron of trivalent Ce at the Fermi level, which can make an insulator a metal. A partly filled 4f shell has several states in r²SCAN, and a calculation can end in one that is up to 0.1 eV per atom above the lowest.", "r²SCAN can choose the wrong magnetic order, or give one to a crystal that really has none.", "The moment on Ce is the spin alone, without the orbital moment, which opposes the spin and is usually larger."], "caution": "Some of these results are doubtful; see the notes after them.", "structure": {"cell": {"a": 6.942, "b": 12.079, "c": 6.677, "beta": 109.67}, "sites": [["Li", "2a", 0, 0, 0], ["Li", "4g", 0, 0.3149, 0], ["Ce", "2d", 0, 0.5, 0.5], ["Bi", "4h", 0, 0.1649, 0.5], ["S", "4i", 0.2449, 0, 0.7582], ["S", "8j", 0.2472, 0.1679, 0.2405]], "relaxed_in": "r²SCAN", "before_relaxation": {"source": "a calculated one from the Alexandria database", "space_group": "C2/m", "cell": {"a": 6.957, "b": 12.101, "c": 6.672, "beta": 109.82}, "sites": [["Li", "2a", 0, 0, 0], ["Li", "4g", 0, 0.316, 0], ["Ce", "2d", 0, 0.5, 0.5], ["Bi", "4h", 0, 0.165, 0.5], ["S", "4i", 0.2488, 0, 0.7594], ["S", "8j", 0.2481, 0.1666, 0.2395]]}}, "values": {"formation_energy_eV_per_atom": -1.255, "energy_above_hull_meV_per_atom": 8, "cohesive_energy_eV_per_atom": 3.84, "band_gap_eV": 0.9, "gap_is_direct": false, "least_direct_gap_eV": 0.91, "density_g_per_cm3": 4.86, "volume_Å3_per_atom": 21.97, "magnetic_order": "ferromagnetic", "kind_of_order_is_decided_in_this_method": false, "net_moment_μB_per_formula_unit": 1.0, "dimensions_of_bonding": 3, "is_polar": false, "nearest_neighbours_Å": {"Li–S": 2.61, "Bi–S": 2.8, "Ce–S": 2.85}, "neighbours": {"Li1": "6 S (2 at 2.71 and 4 at 2.79 Å) [LiS₆ octahedron, angles 87 to 93°]", "Li2": "6 S (2 at 2.61, 2 at 2.76 and 2 at 2.97 Å) [LiS₆ octahedron, uneven bonds, angles 82 to 96°]", "Ce": "6 S (4 at 2.85 and 2 at 2.86 Å) [CeS₆ octahedron]", "Bi": "6 S (2 at 2.80, 2 at 2.82 and 2 at 2.85 Å) [BiS₆ octahedron]", "S1": "3 Li (1 at 2.71 and 2 at 2.97 Å), 2 Bi at 2.80 Å and 1 Ce at 2.86 Å", "S2": "3 Li (1 at 2.61, 1 at 2.76 and 1 at 2.79 Å), 2 Bi at 2.82 and 2.85 Å and 1 Ce at 2.85 Å"}, "shortest_distances_of_other_pairs_Å": {"Li–Bi": 3.8, "Li–Li": 3.8, "Li–Ce": 3.92, "Bi–Bi": 3.98}, "lowest_mixture_of_other_formulas": [{"formula": "LiBiS2", "space_group": "R-3m", "share_of_atoms": 0.667, "formation_energy_eV_per_atom": -0.849, "structure_is_from": "the Materials Project"}, {"formula": "LiCeS2", "space_group": "Pnma", "share_of_atoms": 0.333, "formation_energy_eV_per_atom": -2.09, "structure_is_by_analogy": true}], "energy_above_that_mixture_meV_per_atom": 8}, "notes_on_the_results": {"notes": ["Through its 6 S, each Li shares edges with 6 Li, 2 Ce and 4 Bi, and corners with 2 Ce and 4 Bi. Through its 6 S, Ce shares edges with 6 Li and 6 Bi, and corners with 6 Li. Through its 6 S, Bi shares edges with 6 Li, 3 Ce and 3 Bi, and corners with 6 Li.", "The magnetic order is undecided, since the lowest states are too close to rank with confidence.", "The magnetic order is in doubt, since the runs that ranked the orders may have filled the orbitals differently.", "The band gap is indirect, from the zone-boundary point k = (0.5, 0.5, 0) to the zone-boundary point k = (0.5, 0.5, −0.5). Both edges of the gap belong to the majority spin. The least direct gap within one spin lies at the zone-boundary point k = (0.5, 0.5, −0.5). The calculation leaves out spin–orbit coupling, which may narrow or close its gap. In our tests on 266 insulators with bismuth, it took 0.45 eV off the gap in the median, and up to 1.7. Here k is in the reciprocal axes of the conventional cell.", "Its bands and formation energy have no values with spin–orbit coupling, since the further runs for that didn't find the crystal's gap again, even without the coupling. In r²SCAN their gaps are 0.49 eV with it and 0.81 eV without it, on their own k-mesh.", "Beside the open 4f shell of trivalent Ce, the gap in r²SCAN usually opens at the 4f levels, and one of this size was typically a third of HSE06's in our tests."]}, "run_times": {"relaxation_and_ground_state": ["The learned potential PET-MAD, first guess at the structure, which DFT may not use (12 atoms): 13 s on 4 vCPUs (Intel Xeon).", "r²SCAN single point, 6 runs (12 atoms): from 18 s (48 k-points, light settings) to 47 s (48 k-points, spin-polarised, light settings) on 4 vCPUs, summing to 3.2 min.", "r²SCAN single point, 6 runs (spin-polarised): from 14 s (24 atoms, 24 k-points, light settings) to 6.7 min (24 atoms, 90 k-points) on 16 vCPUs, summing to 13 min.", "r²SCAN relaxation, with its SCF unconverged (12 atoms, 80 k-points, spin-polarised): 73 s on 16 vCPUs (Intel Xeon).", "r²SCAN relaxation (12 atoms, 80 k-points, spin-polarised, 8 steps): 2.7 min on 16 vCPUs (AMD EPYC).", "r²SCAN single point, 3 runs (24 atoms, spin-polarised): from 12 s (24 k-points, light settings) to 24 s (90 k-points) on 16 vCPUs (Intel Xeon), summing to 50 s.", "r²SCAN single point with band energies, 2 runs (12 atoms, 135 k-points, spin-polarised): 2.2 min (bands at 32 k-points) and 2.3 min (bands at 154 k-points) on 16 vCPUs (Intel Xeon).", "r²SCAN single point with band energies (12 atoms, 48 k-points, bands at 15 k-points, spin-polarised): 82 s on 4 vCPUs (Intel Xeon).", "r²SCAN+SOC single point with band energies, 2 runs (12 atoms, 48 k-points): 6.8 min (bands at 15 k-points) and 9.2 min (with a search for the band edges over many further k-points) on 16 vCPUs (Intel Xeon).", "Together these used 11 vCPU-hours."]}}